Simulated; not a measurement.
{"material": "amorphous Sc₀.₇Si₀.₃O₁.₆₅ on InGaAs₂", "family": "amorphous insulators on silicon, germanium and other cubic channels", "design": {"channel": "InGaAs2", "host": "Sc", "guest": "Si", "share": 0.3, "nitrogen": 0}, "what": "one cell of amorphous Sc₀.₇Si₀.₃O₁.₆₅", "formula": "Sc28O66Si12", "method": "Quenched from the melt with the learned potential PET-MAD, which also gave the vibrations, and relaxed with its cell in r²SCAN (our DFT code). The gap with vibrations is from one snapshot, so its difference from the gap at rest is noisy. A gap is at Γ. It passes over one filled level for every 20 anions, and up to as many empty ones that are spread over fewer than ten atoms. Our DFT code is version 0.2.0, and VASP is version 6.6.1, in our patched build r10. PET-MAD gives forces in two ways, as the gradient of its energy and by a quicker direct prediction, which needn't agree with it. This cell was quenched with the gradient, and the glasses in the method's own check against measurements with the direct forces. The optical permittivity is from r²SCAN in VASP.", "check_against_measurements": {"summary": "This method failed its check, against internal photoemission from one group on 12 channels and photoemission from seven groups on silicon. Between channels, a change in the insulator's conduction edge over the channel's valence edge was 0.68 eV off (root mean square), where 0.5 was allowed and predicting no change gives 0.70. A change of insulator was 0.69 eV off for electrons, against 0.64, and 0.87 for holes, against 0.92. Without silica, both were about twice as far off as predicting no change. Against internal photoemission, the conduction edges of insulators other than silica lay 0.5 eV too low on silicon, on average, and 0.5 eV too high on germanium. Barriers for holes were 0.7 eV too high on average, and Al₂O₃'s and HfO₂'s on silicon 0.9 to 2.3 eV too high. Nine of the alloy channels weren't compared, SiGe among them. The channel's gap, which the barrier for electrons subtracts, is unchecked, as are the density, the permittivity and the bonds.", "properties": {}}, "caveats": ["By our own rule, a cell is partly crystallised if its cations' strongest Bragg peak is over half a perfect crystal's. Glassy ones have 0.15 to 0.4 of it, and some lie between.", "The hybrid's gaps of these glasses can miss those of real films by about 2 eV either way. Silica's is 9.9 eV against a measured 8.9 (Afanas'ev and Stesmans, 2000)."], "quench_ps": 14.1, "partly_crystallised": false, "density_g_cm3": 3.207, "optical_permittivity_zz": 3.426, "gap_ev": {"r2scan": 4.606, "hse06": 5.889, "dielectric_dependent_pbe0": 7.094, "dielectric_dependent_pbe0_with_vibrations": 6.688}, "cations": {"Sc": {"anions_around": 5.607, "median_bond_angstrom": 2.106}, "Si": {"anions_around": 4.083, "median_bond_angstrom": 1.634}}, "largest_force_left_ev_angstrom": 0.024, "structure_from_learned_potential": {"lattice_angstrom": [[11.074, 0.0, 0.0], [0.0, 11.074, 0.0], [0.0, 0.0, 11.074]], "sites_fractional": [["O", 0.1281, 0.6872, 0.0432], ["O", 0.9246, 0.4849, 0.7283], ["O", 0.2861, 0.4356, 0.3963], ["O", 0.6385, 0.0614, 0.8667], ["O", 0.7024, 0.5365, 0.6424], ["O", 0.1272, 0.4407, 0.1891], ["Sc", 0.6035, 0.6175, 0.8071], ["Sc", 0.1935, 0.5662, 0.3036], ["Sc", 0.0849, 0.3953, 0.7816], ["Sc", 0.5227, 0.2744, 0.2088], ["Sc", 0.654, 0.8945, 0.7392], ["Sc", 0.0225, 0.5683, 0.571], ["Sc", 0.8614, 0.5196, 0.3405], ["O", 0.4046, 0.3965, 0.1643], ["O", 0.8817, 0.7063, 0.5722], ["O", 0.0499, 0.9009, 0.8141], ["Sc", 0.2547, 0.3604, 0.0608], ["O", 0.8709, 0.4491, 0.5065], ["O", 0.205, 0.2041, 0.1555], ["Sc", 0.6448, 0.2357, 0.7762], ["O", 0.5182, 0.5263, 0.4113], ["O", 0.7863, 0.2564, 0.9039], ["Si", 0.5998, 0.6343, 0.3526], ["Sc", 0.4656, 0.5593, 0.111], ["O", 0.1256, 0.4547, 0.9522], ["O", 0.7933, 0.8911, 0.2988], ["O", 0.2102, 0.9601, 0.9908], ["O", 0.4164, 0.7324, 0.0325], ["O", 0.6571, 0.2589, 0.3411], ["Si", 0.2945, 0.177, 0.8093], ["Si", 0.1945, 0.9283, 0.8505], ["Sc", 0.069, 0.265, 0.2521], ["O", 0.1091, 0.4147, 0.5922], ["Sc", 0.7122, 0.4137, 0.9705], ["O", 0.2927, 0.2084, 0.9488], ["O", 0.8713, 0.1266, 0.3469], ["O", 0.3917, 0.4258, 0.5904], ["O", 0.281, 0.9449, 0.2209], ["Sc", 0.2977, 0.0759, 0.368], ["O", 0.3835, 0.9264, 0.4383], ["O", 0.4366, 0.167, 0.7623], ["O", 0.5065, 0.1861, 0.0415], ["Si", 0.7366, 0.6802, 0.592], ["Sc", 0.7546, 0.6597, 0.0814], ["O", 0.3473, 0.6298, 0.2335], ["Si", 0.9114, 0.9242, 0.8696], ["O", 0.7239, 0.6357, 0.4331], ["Sc", 0.819, 0.9308, 0.1163], ["O", 0.8519, 0.5238, 0.0013], ["O", 0.6384, 0.7918, 0.5703], ["Sc", 0.2371, 0.3098, 0.531], ["O", 0.6739, 0.3465, 0.124], ["O", 0.3559, 0.1521, 0.5359], ["Si", 0.4659, 0.1175, 0.6237], ["O", 0.5315, 0.7639, 0.3483], ["O", 0.7242, 0.0206, 0.485], ["O", 0.6373, 0.5902, 0.2185], ["O", 0.5155, 0.98, 0.6331], ["O", 0.4206, 0.135, 0.2608], ["O", 0.0227, 0.5933, 0.3909], ["Sc", 0.2831, 0.6944, 0.6641], ["O", 0.7332, 0.7225, 0.7427], ["O", 0.2644, 0.8054, 0.8141], ["O", 0.5606, 0.806, 0.8631], ["O", 0.6184, 0.578, 0.9841], ["O", 0.9076, 0.0476, 0.9487], ["Sc", 0.5625, 0.9088, 0.4613], ["Sc", 0.7313, 0.2093, 0.4868], ["Sc", 0.39, 0.4475, 0.7733], ["Si", 0.8167, 0.4381, 0.6407], ["O", 0.2471, 0.2952, 0.7368], ["O", 0.1591, 0.2044, 0.4003], ["Sc", 0.0185, 0.5397, 0.067], ["Si", 0.9184, 0.1987, 0.9457], ["O", 0.6534, 0.8148, 0.0844], ["Sc", 0.9778, 0.8477, 0.6255], ["O", 0.9051, 0.3651, 0.2728], ["Sc", 0.3333, 0.0848, 0.0963], ["O", 0.2205, 0.5574, 0.7619], ["O", 0.7752, 0.2993, 0.6548], ["O", 0.3632, 0.4952, 0.9594], ["Sc", 0.9729, 0.7773, 0.3205], ["Si", 0.8397, 0.9915, 0.3955], ["O", 0.2335, 0.0474, 0.7722], ["Sc", 0.1506, 0.8509, 0.1303], ["O", 0.8429, 0.9339, 0.7401], ["O", 0.442, 0.617, 0.7377], ["O", 0.9411, 0.2264, 0.0887], ["O", 0.8625, 0.8264, 0.9659], ["O", 0.7062, 0.0755, 0.1051], ["O", 0.894, 0.6524, 0.2038], ["O", 0.1546, 0.7582, 0.2972], ["Si", 0.3869, 0.5123, 0.4725], ["O", 0.5862, 0.1973, 0.5986], ["O", 0.5814, 0.3983, 0.8231], ["O", 0.3255, 0.6475, 0.4864], ["Sc", 0.3407, 0.7918, 0.3257], ["Sc", 0.2583, 0.6394, 0.9282], ["Sc", 0.7928, 0.2401, 0.2072], ["O", 0.1115, 0.7341, 0.6086], ["O", 0.4901, 0.9656, 0.0284], ["O", 0.0172, 0.2423, 0.8508], ["Si", 0.5939, 0.0757, 0.0072], ["O", 0.9551, 0.9235, 0.461], ["O", 0.9903, 0.8999, 0.1811], ["Si", 0.5278, 0.8226, 0.0048]]}, "structure_after_r2scan": {"lattice_angstrom": [[11.032, 0.092, -0.187], [0.092, 11.014, -0.109], [-0.187, -0.109, 11.306]], "sites_fractional": [["O", 0.1155, 0.6977, 0.0317], ["O", 0.9266, 0.4782, 0.731], ["O", 0.2901, 0.4226, 0.3943], ["O", 0.64, 0.0611, 0.8681], ["O", 0.7024, 0.531, 0.648], ["O", 0.1299, 0.4559, 0.1847], ["Sc", 0.596, 0.6143, 0.8194], ["Sc", 0.2008, 0.5739, 0.3163], ["Sc", 0.0833, 0.3882, 0.7764], ["Sc", 0.5268, 0.2801, 0.2065], ["Sc", 0.6438, 0.8875, 0.7534], ["Sc", 0.0309, 0.5692, 0.5823], ["Sc", 0.871, 0.5226, 0.3522], ["O", 0.406, 0.3991, 0.1505], ["O", 0.8802, 0.6993, 0.6005], ["O", 0.0484, 0.9136, 0.8029], ["Sc", 0.2526, 0.3695, 0.0527], ["O", 0.8753, 0.4528, 0.5122], ["O", 0.2073, 0.2185, 0.1407], ["Sc", 0.6492, 0.2355, 0.7721], ["O", 0.5197, 0.5204, 0.425], ["O", 0.7876, 0.2614, 0.9015], ["Si", 0.6011, 0.6238, 0.3655], ["Sc", 0.4585, 0.5646, 0.1097], ["O", 0.1192, 0.4688, 0.944], ["O", 0.7999, 0.8826, 0.2833], ["O", 0.208, 0.9668, 0.9825], ["O", 0.4345, 0.7596, 0.0883], ["O", 0.6575, 0.2627, 0.3429], ["Si", 0.2987, 0.1763, 0.8061], ["Si", 0.1943, 0.9297, 0.8454], ["Sc", 0.0796, 0.2809, 0.2433], ["O", 0.1026, 0.4015, 0.587], ["Sc", 0.7054, 0.4098, 0.9793], ["O", 0.2989, 0.215, 0.9416], ["O", 0.8576, 0.1188, 0.3569], ["O", 0.3935, 0.4108, 0.5917], ["O", 0.2792, 0.9588, 0.2034], ["Sc", 0.3034, 0.0775, 0.3543], ["O", 0.3846, 0.9225, 0.4127], ["O", 0.4392, 0.1694, 0.7583], ["O", 0.5167, 0.1992, 0.036], ["Si", 0.7345, 0.6744, 0.6093], ["Sc", 0.7444, 0.6485, 0.1064], ["O", 0.3528, 0.6195, 0.2433], ["Si", 0.9124, 0.9332, 0.8629], ["O", 0.7276, 0.6321, 0.4445], ["Sc", 0.8282, 0.9311, 0.1062], ["O", 0.8425, 0.5232, 0.0119], ["O", 0.6326, 0.7829, 0.5848], ["Sc", 0.2339, 0.302, 0.5256], ["O", 0.6828, 0.3476, 0.1325], ["O", 0.3548, 0.1434, 0.5327], ["Si", 0.4632, 0.1099, 0.6249], ["O", 0.5356, 0.7556, 0.3544], ["O", 0.7086, 0.0038, 0.4697], ["O", 0.6356, 0.58, 0.2324], ["O", 0.5022, 0.968, 0.6389], ["O", 0.4222, 0.143, 0.2495], ["O", 0.0289, 0.605, 0.4033], ["Sc", 0.2827, 0.6959, 0.6599], ["O", 0.7235, 0.7175, 0.7595], ["O", 0.2574, 0.7994, 0.8164], ["O", 0.5446, 0.7999, 0.878], ["O", 0.6087, 0.5758, 0.9956], ["O", 0.9107, 0.056, 0.9442], ["Sc", 0.5538, 0.8966, 0.4716], ["Sc", 0.7249, 0.1977, 0.4838], ["Sc", 0.3906, 0.4419, 0.7687], ["Si", 0.8191, 0.4342, 0.6394], ["O", 0.2456, 0.2916, 0.7332], ["O", 0.1627, 0.202, 0.3853], ["Sc", 0.0132, 0.5521, 0.0699], ["Si", 0.9212, 0.2056, 0.9495], ["O", 0.6719, 0.8167, 0.0797], ["Sc", 0.9714, 0.8502, 0.6251], ["O", 0.9138, 0.3646, 0.2843], ["Sc", 0.3344, 0.0939, 0.0883], ["O", 0.2034, 0.5552, 0.7407], ["O", 0.7745, 0.2955, 0.6481], ["O", 0.3549, 0.5124, 0.9531], ["Sc", 0.9859, 0.783, 0.3142], ["Si", 0.8279, 0.9793, 0.3887], ["O", 0.2421, 0.0439, 0.7697], ["Sc", 0.1455, 0.8606, 0.1169], ["O", 0.8323, 0.9351, 0.7392], ["O", 0.4377, 0.61, 0.7344], ["O", 0.9415, 0.2349, 0.091], ["O", 0.8777, 0.8353, 0.9576], ["O", 0.7166, 0.0811, 0.1025], ["O", 0.9025, 0.6494, 0.2082], ["O", 0.165, 0.7607, 0.2776], ["Si", 0.3877, 0.4988, 0.4782], ["O", 0.5887, 0.1786, 0.6009], ["O", 0.5779, 0.3981, 0.8233], ["O", 0.3146, 0.6283, 0.4944], ["Sc", 0.3625, 0.8006, 0.2749], ["Sc", 0.2201, 0.6258, 0.9081], ["Sc", 0.7997, 0.2397, 0.2168], ["O", 0.1115, 0.7439, 0.6076], ["O", 0.5012, 0.9766, 0.0329], ["O", 0.0218, 0.2459, 0.8608], ["Si", 0.6018, 0.0848, 0.006], ["O", 0.9438, 0.9124, 0.4593], ["O", 0.9951, 0.9121, 0.1817], ["Si", 0.5358, 0.8312, 0.0186]]}, "run_times": ["r²SCAN and HSE06 on the channel's crystal in our DFT code (8 atoms): 279 s on 16 vCPUs (AMD EPYC).", "melt and quench of the insulator on the channel with PET-MAD, 10 runs (251 atoms): 614 to 1,369 s each on 16 vCPUs (AMD EPYC, Intel Xeon).", "r²SCAN relaxation of the stack in our DFT code, 10 runs (251 atoms): 253 to 1,105 s each on 16 vCPUs (AMD EPYC, Intel Xeon).", "melt, quench and vibrations of the glass with PET-MAD, on its energy's gradient, 6 runs (106 atoms): 4,862 to 5,026 s each on 4 vCPUs (AMD EPYC).", "r²SCAN relaxation of the glass in our DFT code, 6 runs (106 atoms): 108 to 220 s each on 16 vCPUs (AMD EPYC, Intel Xeon).", "levels of the glass in our DFT code, once with HSE06 and twice with dielectric-dependent PBE0, 6 runs (106 atoms): 182 to 493 s each on 16 vCPUs (AMD EPYC, Intel Xeon)."]}